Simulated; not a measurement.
{"formula": "SrP", "space_group": "P-62m", "property": "piezoelectric response", "method": {"name": "r²SCAN+rVV10, from the Berry phases and stresses of strained cells, the Born charges and the vibrations at Γ, at 0 K, with the response to a field in r²SCAN", "program": "dft", "known_error": "In our tests of r²SCAN on three crystals like wurtzite, d₃₃ was 2 to 20% from the measured one, and a soft crystal's coefficients, or those whose electrons' and atoms' parts largely cancel, can be much further off."}, "notes": ["The coefficients are the independent ones of one domain, in Voigt's notation, with x along a and y in the plane of a and b. e is for a held strain, and d for a free crystal."], "caution": "The crystal's structure or ground state is in some doubt; see the notes after the results.", "values": {"largest_longitudinal_e_C_per_m2": 0.1, "largest_longitudinal_d_pC_per_N": 1.9, "largest_shear_d_pC_per_N": 3.8, "size_of_hydrostatic_d_pC_per_N": 0.0, "largest_longitudinal_g_mV_m_per_N": 22.4, "largest_thickness_coupling_k2_percent": 0.1, "largest_shear_thickness_coupling_k2_percent": 0.4, "largest_clamped_film_e31f_C_per_m2": 0.14, "largest_harvesting_figure_GPa": 0.2, "e_C_per_m2": {"e11": -0.1}, "d_pC_per_N": {"d11": -1.9}, "elastic_constants_GPa": {"C11": 87.3, "C12": 34.8, "C13": 28.5, "C33": 89.9, "C44": 33.1}}, "structure": {"cell": {"a": 8.045, "c": 6.022}, "sites": [["Sr", "3f", 0.305, 0, 0], ["Sr", "3g", 0.6399, 0, 0.5], ["P", "2e", 0, 0, 0.3132], ["P", "4h", "1/3", "2/3", 0.1921]], "relaxed_in": "r²SCAN+rVV10", "starting_structure": "a measured one from the Crystallography Open Database"}, "ground_state": {"method": "r²SCAN+rVV10", "program": "dft", "energy_above_hull_meV_per_atom": 0, "magnetic_order": "none"}, "notes_on_the_results": {"notes": ["The longitudinal e is largest in size along a, at −0.10 C/m². Of that, +0.01 comes from the electrons with the atoms held, and −0.11 from the atoms' shifts, to which the vibration at 224 cm⁻¹ (86% P and 14% Sr, by kinetic energy) gives −0.13.", "A plate's most nearly longitudinal thickness vibration has a coupling k² of up to 0.1%, with the plate's normal along a. Along it, the static permittivity with the cell held is 9.5, and the stiffness against stretching is 87 GPa. A shear thickness vibration's k² is up to 0.4%, with the normal along the lattice's [1 −1 0].", "In a film that its substrate holds in the plane, the transverse coefficient e₃₁,f, which is the charge on its faces for a stretch in the plane, is up to 0.14 C/m² in size, with the film's normal along a. The harvesting figure e₃₁,f²/ε is up to 0.2 GPa, with the normal along a, where the film's relative permittivity is 9.5.", "In size, the largest longitudinal d is 1.9 pC/N, along a. The largest voltage coefficient g of a plate with electrodes on its faces, which is d over the free crystal's permittivity, both along its normal, is 22.4 mV m/N, along a. The largest shear coefficient of any cut is 3.8 pC/N in size, with the field along the lattice's [1 −1 0], and the shear in a plane that contains the field. The crystal isn't polar, so an equal pressure on all sides gives no polarisation.", "The remaining notes are on the crystal's structure and ground state.", "At its size, the gap in r²SCAN+rVV10 is typically 20 to 40% too narrow, by our tests, and can be under half the real one."]}, "run_times": {"this_property": ["r²SCAN+rVV10 finite-difference Γ-point phonons with their ground state (12 atoms, 80 k-points): 2.2 min on 16 vCPUs (AMD EPYC).", "r²SCAN DFPT permittivity and Born charges with their ground state (12 atoms, 80 k-points, 288-point k-mesh for the field's response in a reduced basis): 80 s on 16 vCPUs (AMD EPYC).", "r²SCAN+rVV10 single point with Berry-phase polarisation, 3 runs (12 atoms, 96 k-points): 28 to 30 s each on 4 vCPUs, summing to 87 s.", "r²SCAN+rVV10 single point with Berry-phase polarisation, 2 runs (12 atoms, 96 k-points): 26 to 41 s each on 16 vCPUs (Intel Xeon).", "Together these used 80 vCPU-minutes."]}}